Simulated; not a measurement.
{"formula": "Rb3MgHg2F9", "space_group": "P-3m1", "property": "relaxed structure and formation energy", "method": {"name": "r²SCAN", "program": "dft", "known_error": "On oxides and halides in our tests, it missed measured formation enthalpies by 0.07 eV per atom and volumes by 1% on average. Its competing phases and elements may have used any of our builds. Put on one zero, their energies agreed within 0.13 meV per atom in nine of ten, but about one magnetic run in fifty ended in another state."}, "notes": ["A learned potential took the relaxation's first steps, and DFT finished it. No distortion of lower symmetry was looked for, except any that an order of spins or orbitals brings, so the crystal may be unstable against one.", "The values with spin–orbit coupling rest on a further run, with no atom moved. All the others leave it out.", "The hull is built from a list of measured and predicted phases of these elements, in the same method. Most of those were relaxed by a learned potential and then loosely by DFT, which in a few left the potential's cell as it was.", "A label such as Rb1 counts that element's sites, in the structure's order.", "The formation energy is relative to bcc Rb, hcp Mg, solid Hg and F₂ molecules.", "Our list of phases has no other structure of this formula, so none was compared.", "The gap of a halide in r²SCAN is typically 25 to 35% too narrow, by our tests.", "With spin–orbit coupling a gap in r²SCAN is usually too narrow, so it needn't be nearer the real one than the gap without."], "structure": {"cell": {"a": 6.16, "c": 7.574}, "sites": [["Rb", "1a", 0, 0, 0], ["Rb", "2d", "1/3", "2/3", 0.3269], ["Mg", "1b", 0, 0, 0.5], ["Hg", "2d", "1/3", "2/3", 0.8121], ["F", "3e", 0.5, 0, 0], ["F", "6i", 0.1528, 0.8472, 0.6508]], "relaxed_in": "r²SCAN", "before_relaxation": {"source": "a calculated one from the Alexandria database", "space_group": "P-3m1", "cell": {"a": 6.271, "c": 7.712}, "sites": [["Rb", "1a", 0, 0, 0], ["Rb", "2d", "1/3", "2/3", 0.3267], ["Mg", "1b", 0, 0, 0.5], ["Hg", "2d", "1/3", "2/3", 0.8125], ["F", "3e", 0.5, 0, 0], ["F", "6i", 0.153, 0.847, 0.6503]]}}, "values": {"formation_energy_eV_per_atom": -2.63, "energy_above_hull_meV_per_atom": 4, "cohesive_energy_eV_per_atom": 3.48, "band_gap_eV": 2.55, "gap_is_direct": false, "least_direct_gap_eV": 2.62, "density_g_per_cm3": 5.69, "volume_Å3_per_atom": 16.59, "magnetic_order": "none", "formation_energy_with_spin_orbit_eV_per_atom": -2.622, "band_gap_with_spin_orbit_eV": 2.43, "least_direct_gap_with_spin_orbit_eV": 2.5, "dimensions_of_bonding": 3, "is_polar": false, "nearest_neighbours_Å": {"Mg–F": 1.99, "Hg–F": 2.28, "Rb–F": 3.05}, "neighbours": {"Rb1": "12 F (6 at 3.08 and 6 at 3.11 Å) [RbF₁₂ cuboctahedron]", "Rb2": "12 F (3 at 3.05, 6 at 3.09 and 3 at 3.12 Å) [RbF₁₂ cuboctahedron]", "Mg": "6 F at 1.99 Å [MgF₆ octahedron]", "Hg": "6 F at 2.28 Å [HgF₆ octahedron, angles 85 to 94°]", "F1": "2 Hg at 2.28 Å (180° apart) and 4 Rb (2 at 3.05 and 2 at 3.08 Å)", "F2": "1 Mg at 1.99 Å, 1 Hg at 2.28 Å and 4 Rb (2 at 3.09, 1 at 3.11 and 1 at 3.12 Å)"}, "shortest_distances_of_other_pairs_Å": {"Rb–Hg": 3.68, "Rb–Mg": 3.79}, "lowest_mixture_of_other_formulas": [{"formula": "Rb2MgHgF6", "space_group": "Fm-3m", "share_of_atoms": 0.667, "formation_energy_eV_per_atom": -2.864, "structure_is_from": "Alexandria"}, {"formula": "RbHgF3", "space_group": "Pnma", "share_of_atoms": 0.333, "formation_energy_eV_per_atom": -2.174, "structure_is_by_analogy": true}], "energy_above_that_mixture_meV_per_atom": 4}, "notes_on_the_results": {"notes": ["Through its 6 F, Mg shares corners with 6 Hg. Through its 6 F, Hg shares corners with 3 Mg and 3 Hg (Hg–F–Hg 180°). That count leaves out Rb.", "The RbHgF₃ in the mixture lies 11 meV per atom below a measured form, which is in space group Pm-3m (COD 1527534).", "The relaxed crystal is itself among the listed phases, one from Alexandria.", "No moments survive from a start with parallel spins.", "The band gap is indirect, from A to Γ. The least direct gap lies at Γ."]}, "run_times": {"relaxation_and_ground_state": ["The learned potential PET-MAD, first guess at the structure, which DFT may not use (15 atoms): 14 s on 4 vCPUs (Intel Xeon).", "r²SCAN single point, 3 runs (15 atoms): from 5 s (36 k-points) to 10 s (36 k-points, spin-polarised) on 4 vCPUs, summing to 22 s.", "r²SCAN relaxation (15 atoms, 36 k-points, 3 steps): 6 s on 4 vCPUs (AMD EPYC).", "r²SCAN single point with band energies, 2 runs (15 atoms, 36 k-points): 9 s (bands at 38 k-points) and 10 s (bands at 7 k-points) on 4 vCPUs (Intel Xeon).", "r²SCAN+SOC single point with band energies, 2 runs (15 atoms, 36 k-points): 9 s (bands at 8 k-points) and 13 s (with a search for the band edges over many further k-points) on 16 vCPUs (Intel Xeon).", "Together these used 9.9 vCPU-minutes."]}}